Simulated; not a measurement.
{"material": "amorphous In₁₉Te₈₁", "family": "selector and phase-change alloys", "design": {"base": "Te", "second": "In", "second_percent": 19, "third": null, "third_percent": 0, "fourth": null, "fourth_percent": 0}, "nominal_atomic_percent": {"In": 19.0, "Te": 81.0}, "method": "One cell of this glass. A learned potential (a NEP) made a melt of about 100 atoms at 1400 K. The DFT code then cooled it on r²SCAN+rVV10's own forces, from 1200 to 300 K at 14 K/ps under 0.3 GPa, at Γ, with large-core PAW datasets, a cutoff of 300 eV, a smearing of 0.15 eV, steps of 12 fs and a loose convergence of the electrons. It then relaxed the atoms and the volume at 0 K, with its usual datasets. One cell's values scatter about the glass's. The load was chosen to bring six trial glasses near their measured densities when a learned potential cooled them. So fast a quench leaves more disorder than a real glass has, and the composition may really crystallise or unmix. The DFT code calculated the cells in r²SCAN+rVV10 at Γ, without spin. A cell counts as relaxed if no force is over 0.15 eV/Å. A learned potential proposes how the ions follow a strain or a field, and directions in which it slides are pinned. That can leave one cell's modulus a fifth too high. The moduli are Voigt's averages, an upper bound. Neighbours are counted within 0.4 Å of the sum of their covalent radii but not across four-membered rings, and their means are over the atoms. The mean bond length averages each kind of bond's median. The formation energy is from the elements' crystals, in the same build and at the same cutoff but on their own k-meshes, with no correction. The electrons' responses are plain r²SCAN's. ε∞ and the Born charges are by perturbation theory, on a shifted 2×2×2 mesh. The spectrum is the DFT code's, of independent electrons on a 2×2×2 mesh, with the empty bands raised by HSE06's shift. Tauc's line is fitted where α is 100,000 to 400,000 per cm. The index is at 1550 nm, from that spectrum alone. The index leaves out the defects' absorption, below the Tauc gap or under 0.25 eV in r²SCAN. From that cut up to the foot of the range of Tauc's fit, or to 0.2 eV above the cut if that is higher, ε₂ is capped by a curve of Tauc's form, (1 − cut/E)², which is scaled to meet the spectrum there, so that ε₂ falls to zero with no step. That shape is a choice. The cut, and the share of ε₂ that the cap keeps, are the whole glass's. A nearly gapless cell's index can be a fifth from the others'. In plain r²SCAN this cell's gap is 0.68 eV at Γ, but 0.55 eV on the spectrum's mesh, so a gap at Γ overstates its band gap.", "check_against_measurements": "None of these values has been checked against measurements.", "atoms_in_the_cell": {"In": 18, "Te": 79}, "density_g_per_cm3": 5.78, "youngs_modulus_gpa": null, "mean_coordination": 2.763, "mean_bond_length_angstrom": 2.846, "formation_energy_ev_per_atom": -0.094, "static_dielectric_constant": 33.626, "refractive_index": 4.18, "tauc_gap_ev": 0.845, "bulk_modulus_gpa": null, "shear_modulus_gpa": null, "electronic_dielectric_constant": 15.83, "hse06_gap_between_levels_at_gamma_ev": 0.973, "failures": [], "structure_relaxed_by_dft": {"cubic_cell_side_angstrom": 15.168, "positions_angstrom": {"In": [[13.906, 3.695, 5.571], [1.398, 7.723, 14.173], [5.025, 9.026, 14.626], [4.953, 11.691, 6.523], [2.143, 13.585, 4.296], [7.245, 2.175, 7.29], [13.791, 7.989, 8.092], [9.765, 9.802, 0.362], [10.419, 0.246, 4.201], [6.113, 2.68, 3.684], [11.682, 14.473, 0.537], [8.611, 6.363, 13.883], [6.807, 6.131, 5.797], [5.663, 2.406, 13.557], [1.751, 14.392, 7.945], [14.434, 5.735, 1.259], [9.288, 12.461, 7.225], [14.008, 0.725, 11.137]], "Te": [[2.292, 8.773, 11.729], [2.013, 12.365, 0.175], [7.509, 4.566, 2.219], [15.067, 15.027, 5.958], [14.613, 3.499, 8.604], [8.959, 4.734, 4.628], [11.53, 6.283, 11.252], [1.347, 8.028, 7.539], [0.774, 11.222, 5.385], [5.15, 3.876, 6.094], [14.386, 1.371, 13.842], [12.946, 7.577, 3.929], [1.395, 4.862, 13.221], [7.563, 7.621, 8.051], [1.087, 3.63, 1.004], [4.068, 11.753, 2.798], [5.218, 10.945, 9.189], [11.523, 13.359, 5.782], [12.53, 5.57, 7.373], [12.016, 2.409, 10.171], [13.487, 8.176, 10.87], [6.065, 14.081, 9.948], [7.397, 5.136, 9.925], [1.109, 6.207, 10.622], [13.857, 7.917, 14.809], [10.489, 7.245, 5.881], [5.872, 6.664, 13.093], [3.354, 0.841, 13.854], [2.729, 4.359, 3.076], [10.764, 11.112, 2.677], [13.827, 4.09, 13.425], [5.976, 14.533, 1.588], [0.535, 7.648, 3.19], [7.608, 2.67, 11.502], [4.822, 4.774, 14.85], [10.565, 10.498, 8.783], [12.794, 13.323, 10.949], [8.746, 14.498, 9.13], [7.428, 11.919, 5.067], [4.987, 8.169, 8.976], [9.436, 8.065, 11.713], [2.097, 3.754, 7.563], [9.735, 7.183, 1.121], [7.668, 1.255, 0.233], [1.055, 2.202, 4.754], [11.83, 0.311, 8.193], [7.17, 10.929, 15.075], [4.082, 14.401, 6.251], [3.398, 9.886, 4.818], [13.999, 11.858, 8.867], [9.228, 3.878, 8.229], [5.443, 1.553, 9.429], [8.431, 14.493, 13.429], [13.734, 13.415, 2.933], [3.205, 7.856, 1.147], [7.083, 10.976, 12.215], [3.433, 4.97, 9.749], [11.285, 10.202, 13.122], [10.993, 0.363, 13.227], [11.351, 2.234, 6.235], [0.904, 14.493, 1.865], [14.747, 10.779, 2.915], [0.071, 12.984, 13.353], [9.432, 3.723, 13.523], [1.598, 11.873, 9.148], [9.609, 12.061, 11.605], [3.688, 10.989, 13.088], [5.709, 7.935, 3.919], [8.058, 9.508, 3.677], [12.007, 9.628, 6.543], [13.044, 11.969, 14.865], [2.772, 14.356, 11.749], [1.486, 6.07, 5.507], [4.148, 1.397, 2.187], [12.521, 4.892, 3.191], [1.489, 1.116, 10.098], [12.167, 1.432, 2.356], [7.637, 0.581, 4.984], [9.425, 13.425, 1.977]]}}, "notes_on_the_results": {"why_null": "Values of youngs_modulus_gpa, bulk_modulus_gpa and shear_modulus_gpa that aren't known to be sound are left out."}, "run_times": ["melt and quench on a learned NEP in LAMMPS, and an anneal on PET-MAD-S 1.6, of which only 4 hot melts are used here, 6 runs (97 to 104 atoms): 622 to 675 s each on 4 vCPUs (AMD EPYC).", "r²SCAN+rVV10 dynamics in the DFT code, for one of a quench's four stages, 16 runs (97 to 104 atoms): 151 to 252 s each on one H100.", "r²SCAN+rVV10 relaxation, 4 runs (97 to 104 atoms): 129 to 179 s each on 8 vCPUs (AMD EPYC, Intel Xeon).", "r²SCAN optical spectrum and HSE06 levels in the DFT code, 4 runs (97 to 104 atoms): 181 to 542 s each on 16 vCPUs (AMD EPYC, Intel Xeon).", "r²SCAN+rVV10 elastic constants in the DFT code, with the ions' moves proposed by the learned potential PET-MAD-S 1.6, 4 runs (97 to 104 atoms): 261 to 750 s each on 16 vCPUs (AMD EPYC, Intel Xeon).", "r²SCAN response to a field in the DFT code, 4 runs (97 to 104 atoms): 24 to 42 s each on one H100.", "r²SCAN+rVV10 force constants in the DFT code, along moves proposed by the learned potential PET-MAD-S 1.6, 4 runs (97 to 104 atoms): 169 to 301 s each on 16 vCPUs (AMD EPYC, Intel Xeon)."]}